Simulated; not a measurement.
{"formula": "Sc5ZnSn3", "space_group": "P6_3/mcm", "property": "electric field gradients and quadrupole couplings", "method": {"name": "r²SCAN", "program": "dft", "known_error": "In our tests on 74 crystals, 83 quadrupole couplings of various elements lay typically 10% from the measured ones, and within 25% four times in five, though small ones can be far off."}, "notes": ["The gradients are for atoms at rest. Vzz is the tensor's principal value of largest size. A coupling is the size of eQVzz/h, for the isotope's tabulated quadrupole moment Q (Stone, IAEA, INDC(NDS)-0833, 2021). A site's number counts its element's sites in the structure's order.", "Spin–orbit coupling is left out, which can move the gradients at and beside Sn. In our tests it moved some heavy elements' by next to nothing, and Bi's in Bi₂Se₃ by over half."], "caution": "Some of these results are doubtful; see the notes after them.", "structure": {"cell": {"a": 8.604, "c": 6.141}, "sites": [["Sc", "4d", "1/3", "2/3", 0], ["Sc", "6g", 0.2675, 0, 0.25], ["Zn", "2b", 0, 0, 0], ["Sn", "6g", 0.6174, 0, 0.25]], "relaxed_in": "r²SCAN", "starting_structure": "a guess, made by putting other elements into another crystal's structure, and relaxing or resizing it with learned potentials"}, "values": {"sites": {"Sc1": {"Vzz_1e21_V_per_m2": -0.09, "asymmetry": 0.0, "Vzz_axis": "along c (towards a neighbouring Sc)", "isotope": "45Sc", "quadrupole_coupling_size_MHz": 0.5, "highest_NQR_line_MHz": 0.107}, "Sc2": {"Vzz_1e21_V_per_m2": 1.61, "asymmetry": 0.48, "Vzz_axis": "along c", "isotope": "45Sc", "quadrupole_coupling_size_MHz": 8.59, "highest_NQR_line_MHz": 1.8}, "Zn": {"Vzz_1e21_V_per_m2": -3.92, "asymmetry": 0.0, "isotope": "67Zn", "quadrupole_coupling_size_MHz": 11.6, "highest_NQR_line_MHz": 3.47}, "Sn": {"Vzz_1e21_V_per_m2": 9.53, "asymmetry": 0.47}}}, "ground_state": {"method": "r²SCAN", "program": "dft", "energy_above_hull_meV_per_atom": 1, "magnetic_order": "none"}, "notes_on_the_results": {"notes": ["At Zn and Sn, a coarser mesh of k-points may change the gradient by up to a quarter, or by 0.04 × 10²¹ V/m² where it is small."]}, "run_times": {"this_property": ["r²SCAN single point with electric field gradients, 2 runs (18 atoms): 13 s (288 k-points) and 21 s (704 k-points) on 16 vCPUs."]}}